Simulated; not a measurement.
{"formula": "Sr3Zn", "space_group": "Pnma", "property": "orbital make-up of the electronic states", "method": {"name": "r²SCAN, with Löwdin's projections of the states", "program": "our DFT code", "known_error": "In our tests on 61 crystals, our DFT code and VASP agreed within 0.05 eV on a centre and 1 point on a share nine times in ten, but another choice of orbitals often changes a share by 10 to 60% of itself, and typically moves a centre by 0.1 eV, or by 0.3 for an early metal's d and 0.7 for a metal's p."}, "notes": ["Our DFT code projects the states on free atoms' orbitals, made orthogonal by Löwdin's method, and our own script averages over energy, so counts and shares are approximate.", "Densities of states are of both spins, and are converged to about 5%, except beside narrow peaks and in dips. Those at the Fermi level are averaged over about 0.1 eV, so beside a steep edge they take in its tail.", "The rest of the states lies in shells that aren't named, such as most elements' outer s, or in no orbital, as between the atoms. Most metals' empty p shells aren't projected on, so their neighbours' counts and shares take in part of that weight.", "The empty d shell of Sr is projected on for the shares, and not for the counts.", "The d shell of Sr is wide enough to take in part of the neighbours' states, so its weight at the Fermi level can be too high.", "The remaining notes are on the crystal's structure and ground state.", "r²SCAN can give a metal moments that are too large, or that the real one lacks, and can choose the wrong order."], "caution": "Some of these results are doubtful; see the notes after them.", "values": {"states_at_the_fermi_level_per_eV_per_atom": 0.81, "mean_states_per_eV_per_atom_in_ranges_from_the_fermi_level": {"−1.5 to 0 eV": 0.66, "−0.3 to 0 eV": 0.92, "0 to 0.3 eV": 0.92, "0 to 1.5 eV": 1.16}, "shares_at_the_fermi_level_percent": {"Sr 4d": 70, "the rest": 29}, "states_at_the_fermi_level_per_eV_per_atom_of_its_element": {"Sr 4d": 0.76, "Zn 3d": 0.004}, "filled_shells": null}, "structure": {"cell": {"a": 8.444, "b": 11.065, "c": 7.449}, "sites": [["Sr", "4c", 0.0383, 0.25, 0.1472], ["Sr", "8d", 0.1754, 0.0676, 0.666], ["Zn", "4c", 0.3813, 0.25, 0.9481]], "relaxed_in": "r²SCAN", "starting_structure": "a calculated one from the Alexandria database"}, "ground_state": {"method": "r²SCAN", "program": "our DFT code", "energy_above_hull_meV_per_atom": 11, "magnetic_order": "ferromagnetic"}, "notes_on_the_results": {"notes": ["Within 1.5 eV of the Fermi level the density of states, per eV and atom and averaged over about 0.1 eV, is highest (1.39) at +0.60 eV. Within 1.5 eV of the Fermi level it is lowest (0.45) at −1.15 eV.", "A run for this analysis departs from the ground state's: a moment differs by 0.35 μB. So one of the two isn't converged, or they are in different states. For that reason its figures, which follow, don't count as the crystal's values. Filled states per atom, of the shells that this analysis covers, with their centre, and in brackets their mean energies around the 10% and the 90% mark: Zn 3d, 10.0 electrons at −7.23 eV (−7.29 to −7.19). Energies are from the Fermi level, and states are counted down to −17 eV. A shell may have gaps between its marks, and a little weight in a distant band can pull either one far out.", "The remaining notes are on the crystal's structure and ground state.", "In its magnetic order, a distortion shifts atoms by up to 0.05 Å, which is averaged out in the structure that is given."]}, "run_times": {"this_property": ["Our DFT code, r²SCAN single point with density of states, 5 runs (32 atoms, 6×6×6 k-mesh for the density of states, spin-polarised): from 24 min (4×4×4 k-mesh) to 92 min (5×5×5 k-mesh) on 32 vCPUs (Intel Xeon), summing to 4.0 h.", "Our DFT code, r²SCAN single point with density of states, with its SCF unconverged (32 atoms, 4×4×4 k-mesh, 6×6×6 k-mesh for the density of states, spin-polarised): 39 min on 16 vCPUs (Intel Xeon).", "Together these used 138 vCPU-hours.", "Of these, the runs added for the analysis of the Fermi level (methods run: r²SCAN) used 43 vCPU-hours.", "Of these, the runs added for the analysis of the shells (methods run: r²SCAN) used 95 vCPU-hours.", "A calculation may also rest on runs that weren't added for it."]}}